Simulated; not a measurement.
{"formula": "CaRhIrGe2", "space_group": "I-4m2", "property": "band gap", "method": {"name": "HSE06, without phonons or spin–orbit coupling", "program": "dft", "known_error": "In our tests HSE06 closed several narrow gaps, of up to 0.3 eV, and an optical one of 0.75 eV. A zero can also be false where the real crystal has a lower symmetry."}, "values": {"band_gap_eV": 0.0, "band_gap_with_spin_orbit_eV": null}, "structure": {"cell": {"a": 4.151, "c": 10.388}, "sites": [["Ca", "2a", 0, 0, 0], ["Rh", "2c", 0, 0.5, 0.25], ["Ir", "2d", 0, 0.5, 0.75], ["Ge", "4e", 0, 0, 0.3741]], "relaxed_in": "r²SCAN", "starting_structure": "a calculated one from the Open Quantum Materials Database"}, "ground_state": {"method": "r²SCAN", "program": "dft", "energy_above_hull_meV_per_atom": 0, "band_gap_eV": 0.0, "band_gap_with_spin_orbit_eV": 0.0, "magnetic_order": "none"}, "notes_on_the_results": {"notes": ["HSE06 with spin–orbit coupling wasn't run, since so plain a metal would have no gap with it either."]}, "run_times": {"this_property": ["HSE06 single point with band energies (5 atoms, 243 k-points, bands at 4 k-points): 63 s on 16 vCPUs (AMD EPYC)."]}}